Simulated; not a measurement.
{"formula": "PdPS", "space_group": "Pbcn", "property": "lattice thermal conductivity", "of": {"temperature_K": 600}, "method": {"name": "the phonons' Boltzmann equation with three-phonon, four-phonon and isotope scattering, and wave-like tunnelling between branches, on forces from r²SCAN+rVV10", "program": "The DFT code, phono3py 4.13 and FourPhonon 1.3, with our own scripts for the force constants", "known_error": "In our test of r²SCAN+rVV10 near 300 K on 14 crystals of layers or chains, and none of molecules, it was typically a factor of 1.4 from the measured value, and mostly too high."}, "notes": ["The crystal is taken as perfectly ordered, and any mixing of its elements on one kind of site, as in a solid solution, would usually lower the conductivity, and greatly if their masses differ widely.", "The conductivity is a mean over directions, for the perfect lattice as it is at 0 K, whether or not that survives to this temperature.", "The force constants were fitted to the forces in 58 randomly displaced supercells, with Born charges found by perturbation theory with r²SCAN.", "Across weak bonds the value is the least sure: in three layered crystals, other random supercells moved it by 11 to 24%, and the ratio of the best direction to the worst by up to 37%.", "The strongest bonds set the cubic forces' share, which says little of a loosely held atom.", "The carriers' medians are weighted by the heat that each mode carries, and that of the free path needn't be the product of the other two. These medians follow whichever modes still carry the heat, so more scattering can raise them.", "The carriers' speed along a direction is only its part that way, and the figures that name no direction are of the mean.", "Branches are counted from the lowest at each wavevector.", "The phonons' mesh has 243 wavevectors, and a listed mode's share of the heat is that of all its equivalent wavevectors together. The modes nearest Γ also stand for the longer waves that the mesh misses, so their shares, and those of the lowest frequencies, depend on the mesh.", "Tunnelling between branches is in the conductivity, and is left out of the shares of the heat and of the medians.", "The grains' walls are taken to scatter every phonon. The values by axis within one grain have the bulk crystal's tunnelling.", "Wavevectors q are in the reciprocal axes of the conventional cell."], "caution": "The crystal's structure or ground state is in some doubt; see the notes after the results.", "structure": {"cell": {"a": 13.397, "b": 5.686, "c": 5.705}, "sites": [["Pd", "8d", 0.1128, 0.2468, 0.1588], ["P", "8d", 0.0815, 0.1305, 0.7811], ["S", "8d", 0.1525, 0.364, 0.5455]], "relaxed_in": "r²SCAN+rVV10", "starting_structure": "a calculated one from the Materials Project"}, "values": {"conductivity_W_per_m_K": 10, "conductivity_by_axis_W_per_m_K": {"a": 1.7, "b": 13, "c": 16}, "isotopically_pure_conductivity_W_per_m_K": 10, "conductivity_in_100_nm_grains_W_per_m_K": 5.7, "conductivity_by_axis_within_one_100_nm_grain_W_per_m_K": {"a": 0.83, "b": 7.3, "c": 9.1}, "frequency_below_which_heat_is_carried_in_100_nm_grains_cm-1": {"50%": 72, "90%": 151}, "percent_of_heat_by_the_lowest_three_branches_in_100_nm_grains": 34, "lattice_thermal_diffusivity_mm2_per_s": 4.6, "isochoric_heat_capacity_MJ_per_m3_K": 2.19, "heat_carriers": {"median_free_path_nm": 87, "median_speed_km_per_s": 3.3, "median_lifetime_ps": 21, "percent_of_heat_capacity_that_carries_half_the_heat": 0.94}, "heat_carriers_along_the_best_direction": {"median_speed_km_per_s": 2.8, "median_lifetime_ps": 21, "percent_of_heat_capacity_that_carries_half_the_heat": 0.64}, "heat_carriers_along_the_worst_direction": {"median_speed_km_per_s": 1.4, "median_lifetime_ps": 47, "percent_of_heat_capacity_that_carries_half_the_heat": 0.08}, "frequency_below_which_heat_is_carried_cm-1": {"50%": 54, "90%": 126}, "percent_of_heat_by_frequency_cm-1": {"0 to 40": 21, "40 to 60": 38, "60 to 80": 14, "80 to 100": 7, "100 to 120": 7, "120 to 140": 6, "140 to 160": 3, "over 160": 4}, "percent_of_heat_by_branch": {"1": 16, "2": 13, "3": 13, "4": 11, "5": 16, "6": 6, "7 to 72": 26}, "modes_that_carry_the_most_heat": [{"branch": 5, "at": "q = (1/3, 0, 1/9)", "equivalent_wavevectors": 4, "frequency_cm-1": 48, "speed_km_per_s": 6.7, "lifetime_ps": 35, "percent_of_heat": 4.3}, {"branch": 5, "at": "q = (1/3, 1/9, 0)", "equivalent_wavevectors": 4, "frequency_cm-1": 45, "speed_km_per_s": 5.8, "lifetime_ps": 34, "percent_of_heat": 3.2}, {"branch": 5, "at": "q = (1/3, 1/9, 1/9)", "equivalent_wavevectors": 8, "frequency_cm-1": 60, "speed_km_per_s": 5.4, "lifetime_ps": 21, "percent_of_heat": 3.0}, {"branch": 3, "at": "q = (1/3, 1/9, 1/9)", "equivalent_wavevectors": 8, "frequency_cm-1": 42, "speed_km_per_s": 3.7, "lifetime_ps": 35, "percent_of_heat": 2.2}, {"branch": 2, "at": "q = (1/3, 1/9, 0)", "equivalent_wavevectors": 4, "frequency_cm-1": 27, "speed_km_per_s": 3.7, "lifetime_ps": 60, "percent_of_heat": 2.2}, {"branch": 2, "at": "q = (1/3, 0, 1/9)", "equivalent_wavevectors": 4, "frequency_cm-1": 28, "speed_km_per_s": 3.6, "lifetime_ps": 62, "percent_of_heat": 2.2}, {"branch": 4, "at": "q = (0, 1/9, 0)", "equivalent_wavevectors": 2, "frequency_cm-1": 44, "speed_km_per_s": 6.4, "lifetime_ps": 40, "percent_of_heat": 2.1}, {"branch": 2, "at": "q = (0, 1/9, 1/9)", "equivalent_wavevectors": 4, "frequency_cm-1": 41, "speed_km_per_s": 4.4, "lifetime_ps": 46, "percent_of_heat": 2.0}], "heat_capacity_weighted_anharmonic_linewidth_percent_of_frequency": 1.4, "cubic_forces_at_classical_thermal_displacements_percent_of_harmonic": 20, "four_phonon_percent_of_heat_carrying_phonons_scattering": 11, "tunnelling_percent_of_conductivity": 1}, "ground_state": {"method": "r²SCAN+rVV10", "program": "dft", "energy_above_hull_meV_per_atom": 0, "magnetic_order": "none"}, "notes_on_the_results": {"notes": ["The conductivity would be 16% higher without four-phonon scattering, and 2% lower in the relaxation-time approximation.", "Our own correction for the longest sound waves, which phono3py's mesh samples poorly, gives 12% of the conductivity.", "By the fitted force constants, the lowest optical mode at Γ is 18 cm⁻¹, moving the atoms mostly along c, with 64% of its kinetic energy on Pd, 18% on S and 18% on P; and the lowest mode of the waves that double the cell, at q = (1/2, 0, 0), is 13 cm⁻¹, moving the atoms mostly along c, with 63% of its kinetic energy on Pd, 19% on S and 18% on P. Under 40 cm⁻¹ the fit can be off by tens of cm⁻¹, and can hide a weak instability.", "A separate calculation of its harmonic spectrum, by frozen waves, found no imaginary mode at its own wavevectors.", "The remaining notes are on the crystal's structure and ground state.", "Learned potentials relaxed some other structures of this formula and put them higher, and DFT didn't calculate them, so one may still be lower.", "At its size, the gap in r²SCAN+rVV10 is typically 20 to 40% too narrow, by our tests, and can be under half the real one."]}, "run_times": {"this_property": ["Drawing of randomly displaced supercells: 2 s on 4 vCPUs (AMD EPYC).", "r²SCAN+rVV10 single point, 62 runs: from 16 s (120 atoms, 2 k-points) to 71 s (120 atoms, 2×2×2 k-mesh) on 16 vCPUs (AMD EPYC), summing to 35 min.", "r²SCAN DFPT permittivity and Born charges with their ground state (24 atoms, 60 k-points, further k-points of its own for the field's response): 7.1 min on 4 vCPUs (Intel Xeon Platinum 8375C).", "phono3py and FourPhonon, phonon Boltzmann transport with three-phonon scattering and randomly sampled four-phonon processes, after a fit of force constants to given forces (24 atoms, 243 three-phonon q-points): 6.4 min on 16 vCPUs (AMD EPYC).", "Together these used 11 vCPU-hours."]}}